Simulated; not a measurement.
{"formula": "Zr4Pt2N", "space_group": "Fd-3m", "property": "vacancy", "of": {"defect": "N vacancy", "charge": 0}, "method": {"name": "r²SCAN supercell, relaxed in a fixed cell", "program": "dft", "known_error": "In 25 pure metals the vacancy's energy was 0.3 eV from the measured one on average and up to 1.1 eV off; no alloy or metallic compound was checked, and of magnetic compounds only two oxides, whose O vacancies were 0.3 and 0.9 eV too high."}, "notes": ["It is in a supercell of 56 atoms that repeats every 8.8 Å.", "In the compound the chemical potential of N is at most its element's, and wherever it is lower, the vacancy costs less by as much.", "The values leave out spin–orbit coupling."], "values": {"formation_energy_with_its_atom_put_in_its_element_eV": 4.42, "the_same_with_no_atom_moved_eV": 4.79, "element_as": "N₂ molecules", "change_of_net_moment_muB": 0.0}, "structure": {"origin_choice": 2, "cell": {"a": 12.514}, "sites": [["Zr", "16c", 0, 0, 0], ["Zr", "48f", 0.4427, 0.125, 0.125], ["Pt", "32e", 0.2194, 0.2194, 0.2194], ["N", "16d", 0.5, 0.5, 0.5]], "relaxed_in": "r²SCAN", "starting_structure": "a calculated one from the Materials Project"}, "ground_state": {"method": "r²SCAN", "program": "dft", "energy_above_hull_meV_per_atom": 1, "magnetic_order": "none"}, "notes_on_the_results": {"notes": ["Relaxing moves the nearest atoms: 6 Zr by 0.09 Å outwards.", "A learned potential (PET-OMat) gave DFT its first guess, and found no other low minimum by pushing the atoms around this vacancy."]}, "run_times": {"this_property": ["The learned potential PET-OMat, relaxations of a supercell with a vacancy (55 atoms, 1 defect position): 48 s on 16 vCPUs (AMD EPYC).", "r²SCAN relaxation in a fixed cell, 2 runs (25 k-points, 4 steps): 23 s (55 atoms) and 32 s (56 atoms) on 16 vCPUs (AMD EPYC).", "r²SCAN single point, 4 runs: from 25 s (28 atoms, 50 k-points) to 4.5 min (55 atoms, 25 k-points, spin-polarised) on 4 vCPUs (Intel Xeon), summing to 7.7 min.", "r²SCAN single point (55 atoms, 25 k-points, spin-polarised): 5 s on one H100 GPU.", "r²SCAN single point (55 atoms, 200 k-points): 78 s on 16 vCPUs (AMD EPYC 9R45).", "Together these used 79 vCPU-minutes and 5 s of an H100.", "Its runs, timed or not, include those on the perfect crystal, but not any shared ones behind its element's energy."]}}